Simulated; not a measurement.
{"formula": "Be2C", "space_group": "Fm-3m", "property": "relaxed structure and ground state", "method": {"name": "AM05", "program": "VASP 6.6.1", "in_general": "The crystal is relaxed with density functional theory in VASP, a plane-wave PAW code, using AM05, a GGA functional, with spin. DFT starts from a learned potential's guess (PET-MAD or PET-OMat) where that lies near the starting structure, and from the starting structure too where the guess goes far. A few collinear magnetic orders are tried wherever a moment survives, and the relaxation keeps the starting symmetry unless such an order lowers it. All this is at 0 K, for perfectly ordered crystals, without zero-point energy, spin–orbit coupling, a Hubbard U or long-range dispersion forces. VASP gives the energies, forces and stresses, and our own optimiser moves the atoms and the cell, with the stress corrected for the finite cutoff."}, "structure": {"cell": {"a": 4.313}, "sites": [["Be", "8c", 0.25, 0.25, 0.25], ["C", "4a", 0, 0, 0]], "relaxed_in": "AM05", "starting_structure": "a measured one from the Crystallography Open Database", "before_relaxation": {"space_group": "Fm-3m", "cell": {"a": 4.33}, "sites": [["Be", "8c", 0.25, 0.25, 0.25], ["C", "4a", 0, 0, 0]]}}, "values": {"volume_Å3_per_atom": 6.69, "density_g_per_cm3": 2.49, "band_gap_eV": 1.04, "least_direct_gap_eV": 4.08, "magnetic_order": "none"}, "measured": ["Measured at an unlisted temperature: a = 4.330 Å (Wyckoff, Crystal Structures, volume 1, 1963; COD 9009053). The relaxed volume is 1.2% smaller."], "notes_on_the_results": {"notes": ["Relaxed Be₂C: space group Fm-3m, 3 atoms in the primitive cell, 6.69 Å³ per atom, 2.49 g/cm³", "Neighbours: Be has 4 C at 1.87 Å [BeC₄ tetrahedron]. C has 8 Be at 1.87 Å [CBe₈ cube]. The shortest Be–Be distance is 2.16 Å.", "Elemental C couldn't be calculated in AM05, so there is no formation energy.", "Magnetism: no moments survive from a start with parallel spins.", "Band gap (AM05): 1.04 eV, indirect, from Γ to X. The least direct gap is 4.08 eV, at Γ."]}, "run_times": {"this_calculation": ["VASP, AM05 single point, 2 runs (3 atoms): 6 s (6×6×6 k-mesh, spin-polarised, light settings) and 8 s (10×10×10 k-mesh) on 16 vCPUs.", "The learned potential PET-OMat, finite-difference Hessian to precondition DFT's relaxation (3 atoms): 12 s on 4 vCPUs (AMD EPYC).", "VASP, AM05 relaxation (3 atoms, 6×6×6 k-mesh, 3 steps): 12 s on 16 vCPUs (AMD EPYC).", "VASP, AM05 single point with band energies (3 atoms, 432 k-points, bands at 142 k-points): 20 s on 16 vCPUs (AMD EPYC).", "Together these used 13 vCPU-minutes."]}}